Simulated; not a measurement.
{"material": "amorphous GaYO₃ on Si", "family": "amorphous insulators on silicon, germanium and other cubic channels", "design": {"channel": "Si", "host": "Ga", "guest": "Y", "share": 0.5, "nitrogen": 0}, "what": "one periodic stack of amorphous GaYO₃ and Si(001), with two interfaces", "formula": "Ga24Y24O88Si88", "method": "A stack is periodic, with two abrupt interfaces on Si(001), and has no native oxide, interlayer, hydrogen or fixed charge. The insulator has just enough extra anions to take the electrons of the faces' cut bonds. The insulator was melted and quenched between the faces by the learned potential PET-MAD, with every mass set to 25 u, under restraints that keep the channel whole, its back bonds free of anions, the anions apart and the film unpolarised. Then r²SCAN relaxed it for up to about eight steps at one k-point, with the channel's inner planes held, and lined up the two sides by the potentials at their atoms. The insulator's edges are medians over 6 cells of the glass alone, which PET-MAD quenched and r²SCAN relaxed. They are from PBE0 with 1/ε∞ of exact exchange, in one snapshot of PET-MAD's zero-point and 300 K vibrations. The channel's edges are HSE06's at r²SCAN's lattice, with the valence edge raised as spin–orbit coupling raises r²SCAN's. The code is our DFT code, but for the channel's lattice and spin–orbit shift and the glass's ε∞, which are VASP's.", "check_against_measurements": {"summary": "This method failed its check, against internal photoemission from one group on 12 channels and photoemission from seven groups on silicon. Between channels, a change in the insulator's conduction edge over the channel's valence edge was 0.68 eV off (root mean square), where 0.5 was allowed and predicting no change gives 0.70. A change of insulator was 0.69 eV off for electrons, against 0.64, and 0.87 for holes, against 0.92. Without silica, both were about twice as far off as predicting no change. Against internal photoemission, the conduction edges of insulators other than silica lay 0.5 eV too low on silicon, on average, and 0.5 eV too high on germanium. Barriers for holes were 0.7 eV too high on average, and Al₂O₃'s and HfO₂'s on silicon 0.9 to 2.3 eV too high. Nine of the alloy channels weren't compared, SiGe among them. The channel's gap, which the barrier for electrons subtracts, is unchecked, as are the density, the permittivity and the bonds.", "properties": {}}, "caveats": ["The potential feels no long-range field, and it sets where the ions near the interface end up, and so the interface's dipole. Melting eight pairs again in r²SCAN moved their mean barriers by up to 0.7 eV, and the standard errors leave that out.", "A stack has a gap if r²SCAN gives it over 0.3 eV at its one k-point. The others are averaged in, and the mean is unsound if they are the majority.", "By our own rule, a cell is partly crystallised if its cations' strongest Bragg peak is over half a perfect crystal's. Glassy ones have 0.15 to 0.4 of it, and some lie between.", "The hybrid's gaps of these glasses can miss those of real films by about 2 eV either way. Silica's is 9.9 eV against a measured 8.9 (Afanas'ev and Stesmans, 2000)."], "against_photoemission": "This very pair wasn't compared. In the check's Y₂O₃ on Si, the insulator's conduction edge over the channel's valence edge is 0.13 eV below the median of 2 series of measurements (whose values span 0.4 eV), and the barrier for holes is 0.14 eV below the median of 2 series of measurements (whose values span 0.8 eV). This design may miss by another amount.", "this_stack": {"electron_barrier_ev": 0.58, "hole_barrier_ev": 3.726, "r2scan_gap_at_one_k_point_ev": 0.958}, "mean_of_all_stacks": {"electron_barrier_ev": 1.04, "hole_barrier_ev": 3.266, "percent_with_a_gap": 90.0}, "partly_crystallised": false, "strongest_bragg_peak_of_the_cations": 0.176, "mean_atom_of_the_channel_faces": {"bonds_to_insulator_anions": 2.062, "bonds_to_insulator_cations": 0.062, "bonds_along_the_face": 0.0, "share_with_under_four_bonds": 0.0}, "largest_force_left_ev_angstrom": 0.093, "quench_ps": 14.1, "structure_from_learned_potential": {"lattice_angstrom": [[10.88, 0.0, 0.0], [0.0, 10.88, 0.0], [0.0, 0.0, 32.674]], "sites_fractional": [["Si", 0.978, 0.0021, 0.414], ["Si", 0.2746, 0.2963, 0.4204], ["Si", 0.0229, 0.5372, 0.4144], ["Si", 0.2445, 0.7458, 0.4197], ["Si", 0.4748, 0.9567, 0.4241], ["Si", 0.7314, 0.2591, 0.4198], ["Si", 0.4945, 0.4907, 0.4152], ["Si", 0.7889, 0.7789, 0.4162], ["Si", 0.1238, 0.3803, 0.3768], ["Si", 0.3762, 0.1259, 0.383], ["Si", 0.1283, 0.8838, 0.3777], ["Si", 0.3755, 0.6292, 0.3765], ["Si", 0.6232, 0.3784, 0.3722], ["Si", 0.8611, 0.1357, 0.3751], ["Si", 0.6245, 0.8721, 0.3791], ["Si", 0.8762, 0.631, 0.3723], ["Si", 0.9989, 0.2517, 0.3347], ["Si", 0.2537, 0.0057, 0.3358], ["Si", 0.0066, 0.7574, 0.3331], ["Si", 0.2516, 0.5025, 0.3338], ["Si", 0.498, 0.2451, 0.3348], ["Si", 0.7448, 0.0009, 0.3344], ["Si", 0.5022, 0.7501, 0.3345], ["Si", 0.7513, 0.5022, 0.3325], ["Si", 0.125, 0.125, 0.2914], ["Si", 0.375, 0.375, 0.2914], ["Si", 0.125, 0.625, 0.2914], ["Si", 0.375, 0.875, 0.2914], ["Si", 0.625, 0.125, 0.2914], ["Si", 0.875, 0.375, 0.2914], ["Si", 0.625, 0.625, 0.2914], ["Si", 0.875, 0.875, 0.2914], ["Si", 0.0, 0.0, 0.2497], ["Si", 0.25, 0.25, 0.2497], ["Si", 0.0, 0.5, 0.2497], ["Si", 0.25, 0.75, 0.2497], ["Si", 0.5, 0.0, 0.2497], ["Si", 0.75, 0.25, 0.2497], ["Si", 0.5, 0.5, 0.2497], ["Si", 0.75, 0.75, 0.2497], ["Si", 0.125, 0.375, 0.2081], ["Si", 0.375, 0.125, 0.2081], ["Si", 0.125, 0.875, 0.2081], ["Si", 0.375, 0.625, 0.2081], ["Si", 0.625, 0.375, 0.2081], ["Si", 0.875, 0.125, 0.2081], ["Si", 0.625, 0.875, 0.2081], ["Si", 0.875, 0.625, 0.2081], ["Si", 0.0, 0.25, 0.1665], ["Si", 0.25, 0.0, 0.1665], ["Si", 0.0, 0.75, 0.1665], ["Si", 0.25, 0.5, 0.1665], ["Si", 0.5, 0.25, 0.1665], ["Si", 0.75, 0.0, 0.1665], ["Si", 0.5, 0.75, 0.1665], ["Si", 0.75, 0.5, 0.1665], ["Si", 0.125, 0.125, 0.1249], ["Si", 0.375, 0.375, 0.1249], ["Si", 0.125, 0.625, 0.1249], ["Si", 0.375, 0.875, 0.1249], ["Si", 0.625, 0.125, 0.1249], ["Si", 0.875, 0.375, 0.1249], ["Si", 0.625, 0.625, 0.1249], ["Si", 0.875, 0.875, 0.1249], ["Si", 0.0025, 0.9993, 0.082], ["Si", 0.2522, 0.248, 0.0804], ["Si", 0.0001, 0.499, 0.0828], ["Si", 0.2491, 0.7513, 0.0864], ["Si", 0.5005, 0.9989, 0.0831], ["Si", 0.7511, 0.2475, 0.0823], ["Si", 0.5035, 0.494, 0.0829], ["Si", 0.7547, 0.7453, 0.0828], ["Si", 0.1215, 0.374, 0.0401], ["Si", 0.3802, 0.1197, 0.0378], ["Si", 0.1364, 0.8742, 0.0422], ["Si", 0.3647, 0.6182, 0.0475], ["Si", 0.6268, 0.3705, 0.0382], ["Si", 0.8725, 0.1183, 0.0401], ["Si", 0.6264, 0.8682, 0.0436], ["Si", 0.8774, 0.622, 0.0389], ["Si", 0.9764, 0.2655, 0.9999], ["Si", 0.2849, 0.965, 0.9967], ["Si", 0.0306, 0.7308, 0.0027], ["Si", 0.231, 0.5207, 0.0009], ["Si", 0.5322, 0.2141, 0.9958], ["Si", 0.7346, 0.9988, 0.9988], ["Si", 0.4822, 0.7478, 0.0084], ["Si", 0.7728, 0.4776, 0.9958], ["O", 0.6584, 0.7535, 0.5259], ["O", 0.6463, 0.6947, 0.7467], ["O", 0.0075, 0.7946, 0.5158], ["Ga", 0.5516, 0.8942, 0.6355], ["Y", 0.0154, 0.8717, 0.6787], ["O", 0.713, 0.5178, 0.9508], ["O", 0.4638, 0.6908, 0.6668], ["O", 0.4374, 0.0492, 0.5479], ["O", 0.5843, 0.9148, 0.8162], ["O", 0.0923, 0.1727, 0.7635], ["Y", 0.4513, 0.196, 0.8798], ["Ga", 0.5735, 0.3757, 0.5638], ["O", 0.88, 0.8932, 0.425], ["O", 0.2334, 0.2766, 0.468], ["Y", 0.4243, 0.1744, 0.4905], ["Y", 0.4354, 0.1335, 0.6074], ["Y", 0.132, 0.1177, 0.9134], ["O", 0.2402, 0.8248, 0.5616], ["Y", 0.192, 0.1925, 0.7049], ["O", 0.1338, 0.6346, 0.4134], ["O", 0.038, 0.9099, 0.8932], ["O", 0.2259, 0.7299, 0.4725], ["O", 0.9066, 0.0068, 0.7161], ["O", 0.643, 0.2001, 0.4565], ["Y", 0.3131, 0.7345, 0.6183], ["Y", 0.4767, 0.8199, 0.9172], ["Ga", 0.76, 0.2471, 0.5014], ["O", 0.9408, 0.9428, 0.798], ["O", 0.5163, 0.4003, 0.7135], ["O", 0.0132, 0.8007, 0.6096], ["Y", 0.4959, 0.4739, 0.9439], ["Y", 0.6113, 0.9549, 0.5395], ["Y", 0.0955, 0.1677, 0.5023], ["O", 0.6971, 0.1316, 0.5368], ["Y", 0.9561, 0.4399, 0.5593], ["Ga", 0.9589, 0.9922, 0.8492], ["O", 0.6344, 0.1072, 0.9873], ["Y", 0.1925, 0.2408, 0.8185], ["O", 0.9144, 0.2502, 0.5302], ["O", 0.815, 0.4602, 0.74], ["O", 0.7783, 0.9217, 0.9596], ["Ga", 0.6235, 0.6799, 0.574], ["O", 0.0264, 0.331, 0.7036], ["O", 0.9838, 0.5423, 0.4636], ["Y", 0.7561, 0.5253, 0.4779], ["O", 0.1297, 0.595, 0.8596], ["O", 0.6815, 0.5227, 0.6689], ["Y", 0.4857, 0.4905, 0.6492], ["O", 0.2568, 0.0544, 0.495], ["O", 0.2452, 0.9935, 0.9507], ["O", 0.2483, 0.1857, 0.6352], ["O", 0.7062, 0.3897, 0.5299], ["O", 0.8512, 0.2137, 0.774], ["O", 0.3684, 0.1264, 0.8229], ["O", 0.5921, 0.3495, 0.7923], ["Ga", 0.8495, 0.8416, 0.606], ["O", 0.4131, 0.8686, 0.7333], ["O", 0.0082, 0.0725, 0.4557], ["O", 0.5112, 0.8043, 0.589], ["Ga", 0.8084, 0.6371, 0.7398], ["Ga", 0.8195, 0.5984, 0.6503], ["O", 0.9116, 0.4734, 0.6273], ["Y", 0.3298, 0.549, 0.8468], ["O", 0.6474, 0.1638, 0.8437], ["Ga", 0.539, 0.7651, 0.7109], ["O", 0.8206, 0.9082, 0.5547], ["O", 0.9967, 0.7992, 0.9608], ["O", 0.7698, 0.2693, 0.6809], ["Ga", 0.8352, 0.7612, 0.5176], ["O", 0.8756, 0.3723, 0.9867], ["Ga", 0.4385, 0.3417, 0.761], ["O", 0.3945, 0.8589, 0.9874], ["O", 0.3124, 0.5343, 0.6132], ["O", 0.0279, 0.4057, 0.8003], ["O", 0.6346, 0.8831, 0.6839], ["O", 0.7855, 0.7224, 0.4624], ["O", 0.0436, 0.1365, 0.8537], ["O", 0.0333, 0.2024, 0.9607], ["Ga", 0.6868, 0.3975, 0.7077], ["O", 0.1338, 0.6289, 0.9829], ["O", 0.3275, 0.7109, 0.8946], ["Y", 0.66, 0.7334, 0.8155], ["Ga", 0.5938, 0.4598, 0.8359], ["Y", 0.9486, 0.5527, 0.8344], ["Ga", 0.0864, 0.6527, 0.4945], ["Y", 0.4594, 0.031, 0.7744], ["O", 0.8182, 0.3414, 0.452], ["O", 0.6265, 0.1123, 0.7486], ["O", 0.4334, 0.3212, 0.5365], ["O", 0.51, 0.6006, 0.8202], ["O", 0.1212, 0.5459, 0.5364], ["O", 0.3932, 0.9545, 0.6463], ["Y", 0.7365, 0.0617, 0.6901], ["Ga", 0.3007, 0.9, 0.6918], ["O", 0.2584, 0.2434, 0.8858], ["O", 0.5109, 0.9803, 0.4735], ["O", 0.8949, 0.6899, 0.8975], ["O", 0.8069, 0.9501, 0.8753], ["O", 0.9675, 0.2268, 0.6198], ["Y", 0.1301, 0.7264, 0.9088], ["Ga", 0.6906, 0.2052, 0.791], ["O", 0.5729, 0.5382, 0.4535], ["O", 0.3636, 0.8571, 0.433], ["O", 0.5318, 0.3107, 0.6147], ["O", 0.6319, 0.7277, 0.8883], ["Ga", 0.7454, 0.6133, 0.9037], ["Ga", 0.0798, 0.8717, 0.5624], ["Y", 0.3305, 0.8857, 0.5044], ["O", 0.8526, 0.5962, 0.5349], ["O", 0.483, 0.4223, 0.879], ["Ga", 0.6504, 0.0011, 0.8604], ["O", 0.8877, 0.6933, 0.6925], ["O", 0.864, 0.9775, 0.6386], ["O", 0.5216, 0.6745, 0.9671], ["Ga", 0.1216, 0.1829, 0.5996], ["O", 0.3268, 0.4025, 0.799], ["O", 0.0603, 0.048, 0.5664], ["Ga", 0.9571, 0.072, 0.7646], ["Y", 0.2816, 0.4459, 0.5559], ["Y", 0.8494, 0.1044, 0.5803], ["O", 0.1446, 0.3032, 0.5605], ["O", 0.3966, 0.3829, 0.4307], ["Ga", 0.8819, 0.8587, 0.9195], ["O", 0.3099, 0.4755, 0.9626], ["O", 0.3604, 0.2018, 0.7404], ["O", 0.4956, 0.2721, 0.9518], ["O", 0.749, 0.7095, 0.6134], ["O", 0.5228, 0.007, 0.8982], ["Ga", 0.9506, 0.3447, 0.7556], ["O", 0.1677, 0.999, 0.7017], ["O", 0.7458, 0.5083, 0.8573], ["Ga", 0.9182, 0.3323, 0.6606], ["O", 0.8514, 0.6703, 0.7929], ["O", 0.2006, 0.779, 0.6705], ["O", 0.5485, 0.5362, 0.5822], ["O", 0.6246, 0.0344, 0.6127]]}, "structure_after_r2scan": {"lattice_angstrom": [[10.88, 0.0, 0.0], [0.0, 10.88, 0.0], [0.0, 0.0, 32.674]], "sites_fractional": [["Si", 0.9745, 0.0026, 0.4128], ["Si", 0.2722, 0.2957, 0.4177], ["Si", 0.0217, 0.5379, 0.4131], ["Si", 0.2414, 0.7478, 0.4186], ["Si", 0.471, 0.9587, 0.4226], ["Si", 0.7293, 0.2599, 0.4179], ["Si", 0.4917, 0.4906, 0.4136], ["Si", 0.785, 0.7798, 0.4149], ["Si", 0.1206, 0.3804, 0.3755], ["Si", 0.374, 0.1258, 0.3821], ["Si", 0.1247, 0.8851, 0.3774], ["Si", 0.3731, 0.6308, 0.3762], ["Si", 0.6213, 0.3798, 0.3713], ["Si", 0.859, 0.1362, 0.3744], ["Si", 0.6211, 0.8729, 0.3785], ["Si", 0.8734, 0.6313, 0.372], ["Si", 0.9975, 0.2508, 0.3339], ["Si", 0.252, 0.004, 0.3352], ["Si", 0.0055, 0.757, 0.3328], ["Si", 0.2512, 0.5029, 0.3334], ["Si", 0.4973, 0.2444, 0.3341], ["Si", 0.7441, 1.0, 0.3338], ["Si", 0.5008, 0.7489, 0.3339], ["Si", 0.751, 0.5016, 0.3318], ["Si", 0.125, 0.125, 0.2914], ["Si", 0.375, 0.375, 0.2914], ["Si", 0.125, 0.625, 0.2914], ["Si", 0.375, 0.875, 0.2914], ["Si", 0.625, 0.125, 0.2914], ["Si", 0.875, 0.375, 0.2914], ["Si", 0.625, 0.625, 0.2914], ["Si", 0.875, 0.875, 0.2914], ["Si", 0.0, 0.0, 0.2497], ["Si", 0.25, 0.25, 0.2497], ["Si", 0.0, 0.5, 0.2497], ["Si", 0.25, 0.75, 0.2497], ["Si", 0.5, 0.0, 0.2497], ["Si", 0.75, 0.25, 0.2497], ["Si", 0.5, 0.5, 0.2497], ["Si", 0.75, 0.75, 0.2497], ["Si", 0.125, 0.375, 0.2081], ["Si", 0.375, 0.125, 0.2081], ["Si", 0.125, 0.875, 0.2081], ["Si", 0.375, 0.625, 0.2081], ["Si", 0.625, 0.375, 0.2081], ["Si", 0.875, 0.125, 0.2081], ["Si", 0.625, 0.875, 0.2081], ["Si", 0.875, 0.625, 0.2081], ["Si", 0.0, 0.25, 0.1665], ["Si", 0.25, 0.0, 0.1665], ["Si", 0.0, 0.75, 0.1665], ["Si", 0.25, 0.5, 0.1665], ["Si", 0.5, 0.25, 0.1665], ["Si", 0.75, 0.0, 0.1665], ["Si", 0.5, 0.75, 0.1665], ["Si", 0.75, 0.5, 0.1665], ["Si", 0.125, 0.125, 0.1249], ["Si", 0.375, 0.375, 0.1249], ["Si", 0.125, 0.625, 0.1249], ["Si", 0.375, 0.875, 0.1249], ["Si", 0.625, 0.125, 0.1249], ["Si", 0.875, 0.375, 0.1249], ["Si", 0.625, 0.625, 0.1249], ["Si", 0.875, 0.875, 0.1249], ["Si", 0.0025, 0.9995, 0.0817], ["Si", 0.2524, 0.248, 0.0802], ["Si", 0.0012, 0.4982, 0.0824], ["Si", 0.2495, 0.7509, 0.086], ["Si", 0.5012, 0.998, 0.0827], ["Si", 0.7517, 0.2466, 0.0818], ["Si", 0.5034, 0.4938, 0.0826], ["Si", 0.7549, 0.7454, 0.0827], ["Si", 0.1231, 0.3741, 0.039], ["Si", 0.38, 0.1195, 0.0371], ["Si", 0.1357, 0.874, 0.0415], ["Si", 0.3653, 0.6176, 0.0468], ["Si", 0.6265, 0.3705, 0.0373], ["Si", 0.8734, 0.1181, 0.039], ["Si", 0.6279, 0.8682, 0.0428], ["Si", 0.8772, 0.6214, 0.0384], ["Si", 0.9767, 0.2666, 0.9992], ["Si", 0.2854, 0.9637, 0.9964], ["Si", 0.0301, 0.7305, 0.0023], ["Si", 0.2318, 0.5222, 0.9996], ["Si", 0.5324, 0.2131, 0.9952], ["Si", 0.7343, 0.9998, 0.9977], ["Si", 0.4833, 0.7477, 0.0082], ["Si", 0.7741, 0.4765, 0.9953], ["O", 0.6529, 0.7592, 0.5253], ["O", 0.6454, 0.6974, 0.7462], ["O", 0.0019, 0.7941, 0.5156], ["Ga", 0.547, 0.894, 0.6351], ["Y", 0.0136, 0.8729, 0.6786], ["O", 0.7143, 0.5177, 0.95], ["O", 0.4635, 0.6951, 0.6661], ["O", 0.4324, 0.0575, 0.5466], ["O", 0.5881, 0.916, 0.8149], ["O", 0.0956, 0.1759, 0.7635], ["Y", 0.452, 0.1976, 0.8808], ["Ga", 0.5678, 0.3794, 0.5613], ["O", 0.8773, 0.8931, 0.424], ["O", 0.2292, 0.2766, 0.4653], ["Y", 0.4199, 0.1796, 0.4879], ["Y", 0.429, 0.1321, 0.607], ["Y", 0.1329, 0.1175, 0.9137], ["O", 0.2361, 0.8266, 0.5606], ["Y", 0.1914, 0.1946, 0.7048], ["O", 0.136, 0.6314, 0.4129], ["O", 0.0396, 0.9082, 0.8922], ["O", 0.2185, 0.7361, 0.4714], ["O", 0.9092, 0.0113, 0.7155], ["O", 0.6409, 0.2011, 0.4548], ["Y", 0.3086, 0.7391, 0.6178], ["Y", 0.4763, 0.8219, 0.9179], ["Ga", 0.7568, 0.2485, 0.4996], ["O", 0.9477, 0.9449, 0.7969], ["O", 0.5137, 0.4024, 0.7124], ["O", 0.0099, 0.8066, 0.6094], ["Y", 0.4973, 0.4728, 0.9452], ["Y", 0.6051, 0.9598, 0.539], ["Y", 0.0923, 0.1704, 0.5003], ["O", 0.6953, 0.1331, 0.5353], ["Y", 0.9512, 0.4413, 0.5581], ["Ga", 0.9618, 0.9912, 0.8488], ["O", 0.6343, 0.107, 0.9848], ["Y", 0.1949, 0.2422, 0.8192], ["O", 0.9111, 0.2528, 0.5287], ["O", 0.8132, 0.4626, 0.738], ["O", 0.7768, 0.9254, 0.9574], ["Ga", 0.6206, 0.6842, 0.5733], ["O", 0.0223, 0.3297, 0.7026], ["O", 0.9809, 0.544, 0.4625], ["Y", 0.7522, 0.5254, 0.4761], ["O", 0.1303, 0.5975, 0.8596], ["O", 0.6783, 0.5238, 0.6674], ["Y", 0.4829, 0.4935, 0.6479], ["O", 0.2533, 0.057, 0.4936], ["O", 0.2468, 0.9909, 0.9496], ["O", 0.2411, 0.1853, 0.6345], ["O", 0.703, 0.3901, 0.5284], ["O", 0.8511, 0.2162, 0.7721], ["O", 0.3709, 0.1305, 0.8221], ["O", 0.5924, 0.3518, 0.7915], ["Ga", 0.8457, 0.8469, 0.6056], ["O", 0.4115, 0.8704, 0.7333], ["O", 0.0042, 0.0714, 0.455], ["O", 0.5051, 0.8054, 0.5883], ["Ga", 0.8068, 0.6394, 0.7394], ["Ga", 0.8159, 0.6015, 0.6495], ["O", 0.9086, 0.4772, 0.6264], ["Y", 0.3299, 0.5513, 0.8476], ["O", 0.6489, 0.1642, 0.8428], ["Ga", 0.5381, 0.7684, 0.7108], ["O", 0.8171, 0.9107, 0.5539], ["O", 0.9954, 0.7986, 0.96], ["O", 0.765, 0.2715, 0.6789], ["Ga", 0.829, 0.7625, 0.5166], ["O", 0.8768, 0.3724, 0.9842], ["Ga", 0.4382, 0.3435, 0.7607], ["O", 0.3955, 0.8582, 0.9866], ["O", 0.3122, 0.5395, 0.6117], ["O", 0.0257, 0.4119, 0.7989], ["O", 0.6307, 0.889, 0.6835], ["O", 0.7809, 0.7231, 0.4613], ["O", 0.0469, 0.1354, 0.8531], ["O", 0.0332, 0.2048, 0.9592], ["Ga", 0.6835, 0.3997, 0.7065], ["O", 0.1338, 0.6303, 0.9815], ["O", 0.3291, 0.7149, 0.8929], ["Y", 0.6612, 0.733, 0.8162], ["Ga", 0.5923, 0.4613, 0.8357], ["Y", 0.9491, 0.5573, 0.8349], ["Ga", 0.0819, 0.654, 0.4934], ["Y", 0.4612, 0.0321, 0.7747], ["O", 0.816, 0.3423, 0.4503], ["O", 0.6264, 0.1153, 0.7482], ["O", 0.4303, 0.3346, 0.5311], ["O", 0.5091, 0.6016, 0.8192], ["O", 0.1172, 0.5468, 0.5353], ["O", 0.3873, 0.953, 0.6457], ["Y", 0.7374, 0.0642, 0.6908], ["Ga", 0.2978, 0.9004, 0.6923], ["O", 0.2593, 0.2434, 0.8852], ["O", 0.5058, 0.9844, 0.4722], ["O", 0.8932, 0.6911, 0.8958], ["O", 0.8086, 0.9481, 0.8734], ["O", 0.9616, 0.2331, 0.6174], ["Y", 0.1331, 0.7278, 0.9096], ["Ga", 0.6913, 0.2077, 0.7906], ["O", 0.569, 0.5378, 0.4525], ["O", 0.3605, 0.8584, 0.4323], ["O", 0.5181, 0.3131, 0.6115], ["O", 0.6303, 0.7293, 0.8875], ["Ga", 0.744, 0.6151, 0.9036], ["Ga", 0.0755, 0.8732, 0.5614], ["Y", 0.3267, 0.8887, 0.5029], ["O", 0.8462, 0.5972, 0.534], ["O", 0.4846, 0.4228, 0.879], ["Ga", 0.6523, 0.0018, 0.86], ["O", 0.8844, 0.6961, 0.6917], ["O", 0.8596, 0.9828, 0.6379], ["O", 0.5232, 0.6755, 0.9663], ["Ga", 0.116, 0.184, 0.5984], ["O", 0.3267, 0.4045, 0.7985], ["O", 0.0553, 0.0493, 0.5652], ["Ga", 0.9603, 0.0758, 0.7643], ["Y", 0.2778, 0.4475, 0.5552], ["Y", 0.8457, 0.1068, 0.5787], ["O", 0.1426, 0.3037, 0.5594], ["O", 0.3951, 0.3803, 0.4286], ["Ga", 0.8828, 0.8586, 0.919], ["O", 0.3083, 0.4802, 0.96], ["O", 0.3625, 0.2038, 0.739], ["O", 0.4931, 0.27, 0.9508], ["O", 0.7463, 0.7141, 0.6129], ["O", 0.5229, 0.0071, 0.8965], ["Ga", 0.9487, 0.3498, 0.7547], ["O", 0.166, 0.001, 0.7015], ["O", 0.7443, 0.5138, 0.8558], ["Ga", 0.9146, 0.3354, 0.6595], ["O", 0.8522, 0.6724, 0.7919], ["O", 0.1974, 0.7801, 0.6707], ["O", 0.552, 0.5384, 0.5822], ["O", 0.6167, 0.0333, 0.6102]]}, "definitions": "The barrier for holes is the channel's valence edge less the insulator's, and that for electrons is the insulator's conduction edge less the channel's. By our own rule, the glass's valence edge passes over one filled level for every 20 anions, which in oxides usually puts it 0.2 to 0.7 eV under the highest, and with nitrogen can put it further. Its conduction edge passes over up to as many empty levels that are spread over fewer than ten atoms.", "run_times": ["r²SCAN and HSE06 on the channel's crystal in our DFT code (8 atoms): 26 s on 16 vCPUs (Intel Xeon).", "melt, quench and vibrations of the glass with PET-MAD, 6 runs (110 atoms): 2,255 to 2,352 s each on 4 vCPUs (AMD EPYC).", "r²SCAN relaxation of the glass in our DFT code, 6 runs (110 atoms): 158 to 882 s each on 16 vCPUs (AMD EPYC, Intel Xeon).", "levels of the glass in our DFT code, once with HSE06 and twice with dielectric-dependent PBE0, 6 runs (110 atoms): 280 to 1,529 s each on 16 vCPUs (AMD EPYC, Intel Xeon).", "melt and quench of the insulator on the channel with PET-MAD, 10 runs (224 atoms): 629 to 1,837 s each on 16 vCPUs (AMD EPYC, Intel Xeon).", "r²SCAN relaxation of the stack in our DFT code, 10 runs (224 atoms): 100 to 300 s each on 16 vCPUs (AMD EPYC, Intel Xeon)."]}